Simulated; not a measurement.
{"formula": "Ag2SiF6", "space_group": "C2/m", "property": "phonon spectrum", "method": {"name": "harmonic phonons by finite displacements in r²SCAN", "program": "The DFT code for the forces and phonopy 4.13 for the dynamical matrices, with our own scripts for the force constants, their interpolation and the sums", "known_error": "In our tests of r²SCAN on insulators without moments, the highest optical frequency at Γ, without any longitudinal shift, was typically 1.3% from the measured one (91 crystals) and the entropy at 298 K 1.2% (62), with nine in ten within about 6 and 4%, but one soft polar mode was 30% too low. Those tests had phonopy's usual interpolation, and not this one, which hasn't been tested against measurement. It's least sure for the softest sound waves, which it can make too stiff or too soft, and so for the displacements, above all in layers, chains or molecules."}, "notes": ["The force constants are from frozen waves at 6 distinct wavevectors, on a superlattice that is at least 10 Å across. One further wave was calculated apart, and the interpolation doesn't use it.", "The LO–TO splitting is from Born charges and ε∞ found by perturbation theory with r²SCAN.", "The optical frequencies at Γ are without the shift of the longitudinal modes.", "The sums over the modes are given whether or not the crystal survives to each temperature, and leave out anharmonicity and thermal expansion.", "An instability between the calculated wavevectors could be missed, as could a weak one to a uniform strain.", "The Debye temperature is that of a Debye spectrum with the same mean frequency, and can lie far from the usual one, which rests on the sound waves.", "Wavevectors q are in the reciprocal axes of the conventional cell.", "The remaining notes are on the crystal's structure and ground state.", "r²SCAN puts Cu's and Ag's filled d levels too high, so such a compound's gap is typically 1 to 2 eV too narrow, and can close."], "structure": {"cell": {"a": 9.436, "b": 5.349, "c": 5.893, "beta": 128.36}, "sites": [["Ag", "4i", 0.2221, 0, 0.7163], ["Si", "2a", 0, 0, 0], ["F", "4i", 0.219, 0, 0.3041], ["F", "8j", 0.048, 0.2238, 0.853]], "relaxed_in": "r²SCAN", "starting_structure": "a calculated one from the Open Quantum Materials Database"}, "values": {"has_imaginary_modes": false, "highest_frequency_cm-1": 793, "optical_frequencies_at_gamma_cm-1": [40, 59, 66, 74, 96, 96, 101, 128, 152, 249, 259, 292, 394, 406, 407, 458, 460, 468, 475, 476, 646, 701, 704, 716], "highest_longitudinal_frequency_at_gamma_cm-1": 793, "frequencies_at_zone_boundary_cm-1": {"q = (1, 0, 0)": [20, 41, 53, 54, 54, 65, 90, 100, 100, 134, 137, 155, 259, 264, 282, 383, 398, 429, 458, 469, 470, 475, 492, 644, 716, 731, 747], "q = (1, 0, 1/2)": [21, 22, 31, 42, 64, 75, 80, 90, 104, 130, 142, 146, 254, 266, 286, 389, 403, 418, 457, 463, 472, 482, 484, 645, 700, 711, 782], "q = (0, 0, 1/2)": [22, 34, 53, 65, 67, 71, 81, 90, 107, 111, 149, 162, 246, 261, 293, 387, 401, 416, 459, 460, 478, 486, 487, 645, 702, 707, 775], "q = (1/2, 1/2, 0)": [27, 38, 41, 61, 69, 70, 93, 103, 113, 127, 133, 150, 257, 270, 283, 393, 401, 415, 460, 466, 473, 476, 490, 643, 701, 713, 765], "q = (1/2, 1/2, 1/2)": [40, 42, 50, 62, 64, 74, 75, 113, 116, 118, 149, 153, 258, 269, 286, 387, 401, 409, 460, 462, 477, 485, 497, 643, 711, 715, 757]}, "dispersion_cm-1": {"(ζ, 0, 0)": {"ζ = 0": [0, 0, 0, 40, 59, 66, 74, 96, 101, 128, 141, 153, 249, 259, 293, 394, 406, 407, 458, 468, 475, 476, 479, 646, 704, 714, 774], "ζ = 1/2*": [19, 34, 46, 48, 56, 59, 78, 92, 110, 128, 139, 154, 254, 262, 287, 389, 402, 418, 458, 469, 473, 477, 486, 645, 709, 723, 759], "ζ = 1": [20, 41, 53, 54, 54, 65, 90, 100, 100, 134, 137, 155, 259, 264, 282, 383, 398, 429, 458, 469, 470, 475, 492, 644, 716, 731, 747]}, "(0, ζ, 0)": {"ζ = 0": [0, 0, 0, 40, 59, 66, 74, 96, 96, 128, 149, 152, 249, 262, 292, 394, 406, 407, 460, 468, 475, 476, 480, 646, 701, 716, 774], "ζ = 1/2*": [26, 32, 53, 56, 66, 70, 90, 100, 120, 127, 134, 156, 259, 270, 281, 394, 401, 409, 461, 465, 472, 481, 490, 643, 713, 714, 755], "ζ = 1": [20, 41, 53, 54, 54, 65, 90, 100, 100, 134, 137, 155, 259, 264, 282, 383, 398, 429, 458, 469, 470, 475, 492, 644, 716, 731, 747]}, "(0, 0, ζ)": {"ζ = 0": [0, 0, 0, 40, 59, 66, 74, 96, 101, 105, 128, 188, 249, 259, 292, 394, 406, 407, 458, 463, 475, 476, 489, 646, 704, 710, 783], "ζ = 1/4*": [18, 20, 47, 51, 65, 68, 77, 94, 105, 107, 132, 179, 248, 260, 292, 390, 404, 412, 459, 460, 477, 482, 488, 645, 703, 708, 779], "ζ = 1/2": [22, 34, 53, 65, 67, 71, 81, 90, 107, 111, 149, 162, 246, 261, 293, 387, 401, 416, 459, 460, 478, 486, 487, 645, 702, 707, 775]}}, "density_of_states": {"bin_width_cm-1": 40, "percent_of_modes": [6, 17, 10, 9, 1, 0, 7, 4, 0, 4, 7, 12, 6, 0, 0, 0, 4, 6, 4, 2]}, "mean_frequency_cm-1": 305, "mean_frequency_by_element_cm-1": {"Ag": 76, "Si": 549, "F": 340}, "debye_temperature_of_the_mean_frequency_K": 584, "widest_gap_cm-1": 145, "branch_groups": [{"branches": 12, "range_cm-1": [0, 196], "kinetic_energy_percent": {"Ag": 50, "F": 45}}, {"branches": 2, "range_cm-1": [246, 271], "kinetic_energy_percent": {"F": 100}}, {"branches": 1, "range_cm-1": [280, 293], "kinetic_energy_percent": {"F": 99}}, {"branches": 3, "range_cm-1": [383, 429], "kinetic_energy_percent": {"F": 99}}, {"branches": 5, "range_cm-1": [457, 497], "kinetic_energy_percent": {"F": 90, "Si": 10}}, {"branches": 1, "range_cm-1": [642, 646], "kinetic_energy_percent": {"F": 100}}, {"branches": 3, "range_cm-1": [700, 793], "kinetic_energy_percent": {"Si": 61, "F": 39}}], "zero_point_energy_meV_per_atom": 56.6, "vibrational_free_energy_meV_per_atom": {"50 K": 56, "100 K": 51, "200 K": 34, "298 K": 9, "600 K": -106, "1000 K": -315}, "vibrational_entropy_J_per_K_mol_atoms": {"50 K": 5.3, "100 K": 11.6, "200 K": 21.1, "298 K": 28.4, "600 K": 43.7, "1000 K": 56.0}, "isochoric_heat_capacity_J_per_K_mol_atoms": {"50 K": 7.1, "100 K": 11.1, "200 K": 16.7, "298 K": 19.9, "600 K": 23.4, "1000 K": 24.3}, "isochoric_specific_heat_at_298_K_J_per_g_K": 0.501, "mean_on_site_force_constant_N_per_m": {"Ag": 49, "Si": 604, "F": 174}, "rms_displacement_along_one_axis_at_298_K_Å": {"Ag": 0.169, "Si": 0.135, "F": 0.191}, "rms_displacement_along_one_axis_at_0_K_Å": {"Ag": 0.052, "Si": 0.049, "F": 0.073}, "rms_displacement_by_axis_at_298_K_Å": {"Ag": {"a": 0.172, "b": 0.175, "c": 0.143}, "Si": {"a": 0.14, "b": 0.136, "c": 0.13}, "F": {"a": 0.181, "b": 0.202, "c": 0.173}}}, "ground_state": {"method": "r²SCAN", "program": "dft", "energy_above_hull_meV_per_atom": 0, "magnetic_order": "none"}, "notes_on_the_results": {"notes": ["For the interpolation, each force constant, apart from the dipoles' part, which is summed by Ewald's method, is shared among its pair's periodic images, with weights that fall as the seventh power of their distance, and the shares are then adjusted to meet Born and Huang's conditions of rotational invariance and zero stress. That leaves the modes at the superlattice's own wavevectors as they were calculated.", "Calculated apart, the lowest mode is 14 cm⁻¹ at q = (0, 1/4, 0), where the interpolation gives 15.", "The zone's boundary is listed only where a wave doubles the cell. The softest mode there has 61% of its kinetic energy on Ag and 39% on F, and moves the atoms mostly along b. F moves furthest.", "The dispersion's lines are in the reciprocal axes of the conventional cell, and run from Γ up to the wave that doubles the primitive cell. A point with * is interpolated, which is least sure for the lowest branches, and can make a real mode imaginary, or an imaginary one real. At ζ = 0 the longitudinal modes have their shift for that direction.", "The remaining notes are on the crystal's structure and ground state.", "The crystal's relaxation began in space group P2_1/c with 18 atoms in the primitive cell, and ended within 0.03 Å of the higher symmetry of space group C2/m."]}, "run_times": {"this_property": ["r²SCAN single point, 76 runs: from 9 s (9 atoms, 128 k-points) to 48 s (18 atoms, 64 k-points) on 4 vCPUs (Intel Xeon), summing to 36 min.", "r²SCAN single point, 7 runs (72 atoms, 16 k-points): 21 to 70 s each on 16 vCPUs, summing to 4.8 min.", "r²SCAN DFPT permittivity and Born charges with their ground state (9 atoms, 75 k-points, further k-points of its own for the field's response): 16 s on 16 vCPUs (Intel Xeon).", "phonopy, phonon spectrum and thermal properties from given force constants (9 atoms): 4 s on 4 vCPUs (Intel Xeon).", "phonopy, phonon spectrum and thermal properties from given force constants (9 atoms): 33 s on 1 vCPU (Intel Xeon).", "phonopy, phonon density of states from given force constants (9 atoms): 14 s on 1 vCPU (Intel Xeon).", "phonopy, phonon dispersion from given force constants (9 atoms): 1 s on 1 vCPU (Intel Xeon).", "Together these used 3.8 vCPU-hours."]}}